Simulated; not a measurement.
{"formula": "Ba3Rh", "space_group": "Cmcm", "property": "plasma frequency and Fermi velocity", "method": {"name": "r²SCAN+rVV10", "program": "The DFT code and BoltzTraP2 26.3.1", "known_error": "In our tests on 28 metals, its plasma frequencies missed the measured ones by 13% in the median and were mostly too high, most of all in the magnets Fe and FeSn, at 1.7 and 2.6 times the measured."}, "notes": ["BoltzTraP2 interpolated the bands from 120 irreducible k-points. The sums over the Fermi surface are at 300 K, without spin–orbit coupling. The plasma frequency is Drude's, unscreened. All electrons are taken to have one mean free path λ, which isn't calculated. Correlations that make electrons heavier are left out.", "These are the figures of the magnetic order that is given, and can change much with that order."], "caution": "The crystal's structure or ground state is in some doubt; see the notes after the results.", "values": {"plasma_frequency_eV": 2.13, "rms_fermi_velocity_1e5_m_per_s": 3.19, "resistivity_times_mean_free_path_1e-16_ohm_m2": 37.3, "lowest_plasma_frequency_eV": 1.76, "highest_plasma_frequency_eV": 2.51, "resistivity_times_mean_free_path_along_best_axis_1e-16_ohm_m2": 27.3, "resistivity_times_mean_free_path_along_worst_axis_1e-16_ohm_m2": 51.8, "spin_polarisation_of_current_percent": 9}, "structure": {"cell": {"a": 4.306, "b": 14.61, "c": 10.69}, "sites": [["Ba", "4c", 0, 0.0998, 0.25], ["Ba", "8f", 0, 0.3508, 0.0784], ["Rh", "4c", 0, 0.7435, 0.25]], "relaxed_in": "r²SCAN+rVV10", "starting_structure": "a calculated one from the Open Quantum Materials Database"}, "ground_state": {"method": "r²SCAN+rVV10", "program": "dft", "energy_above_hull_meV_per_atom": 42, "magnetic_order": "ferromagnetic"}, "notes_on_the_results": {"notes": ["The plasma frequency is 2.51 eV along a, 2.07 along c and 1.76 along b, with a root mean square of 2.13.", "The resistivity times λ is 27.3 × 10⁻¹⁶ Ω m² along a, 41.0 along c and 51.8 along b, with a harmonic mean of 37.3.", "The mean plasma frequency is 1.58 eV for the majority spin and 1.44 eV for the minority spin, which add in squares. In these sums the two spins have 0.43 and 0.29 states per eV and atom, with root-mean-square velocities of 3.06 and 3.37 × 10⁵ m/s. With one relaxation time, the current's spin polarisation is 9%, in favour of the majority spin.", "The remaining notes are on the crystal's structure and ground state.", "The crystal lies 42 meV per atom above another structure of this formula, one built by analogy with a form of RhBr₃, in space group C2/m.", "DFT often gives a metal weak moments that the real one lacks, so this one's may not be real."]}, "run_times": {"this_property": ["r²SCAN+rVV10 single point with band energies, 3 runs (8 atoms, 288 k-points, spin-polarised): from 33 s (bands at 66 k-points) to 76 s (bands at 320 k-points) on 16 vCPUs, summing to 2.4 min.", "BoltzTraP2, band interpolation and Boltzmann transport, 2 runs (8 atoms, 12 bands): 3 s (120 irreducible k-points) and 4 s (66 irreducible k-points) on 4 vCPUs (AMD EPYC).", "Together these used 39 vCPU-minutes."]}}